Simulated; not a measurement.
{"formula": "Sr2SeS", "space_group": "R3m", "property": "relaxed structure and formation energy", "method": {"name": "r²SCAN+rVV10", "program": "dft"}, "notes": ["A learned potential took the relaxation's first steps, and DFT finished it. No distortion of lower symmetry was looked for, except any that an order of spins or orbitals brings, so the crystal may be unstable against one.", "The hull is built from a list of measured and predicted phases of these elements, in the same method. Most of those were relaxed by a learned potential and then loosely by DFT, which in a few left the potential's cell as it was.", "A label such as Sr1 counts that element's sites, in the structure's order.", "The formation energy is relative to fcc Sr (ferromagnetic in r²SCAN+rVV10, unlike the real metal; the moments lower that metal by about 8 meV per Sr atom), trigonal Se and orthorhombic S₈.", "The gap in r²SCAN+rVV10 is typically 20 to 30% too narrow, by our tests."], "structure": {"cell": {"a": 4.248, "c": 22.243}, "sites": [["Sr", "3a", 0, 0, 0], ["Sr", "3a", 0, 0, 0.1742], ["Se", "3a", 0, 0, 0.4191], ["S", "3a", 0, 0, 0.5884]], "relaxed_in": "r²SCAN+rVV10", "before_relaxation": {"source": "a calculated one from the Alexandria database", "space_group": "R3m", "cell": {"a": 4.29, "c": 22.402}, "sites": [["Sr", "3a", 0, 0, 0], ["Sr", "3a", 0, 0, 0.1745], ["Se", "3a", 0, 0, 0.4193], ["S", "3a", 0, 0, 0.5884]]}}, "values": {"formation_energy_eV_per_atom": -2.337, "energy_above_hull_meV_per_atom": 101, "cohesive_energy_eV_per_atom": 4.75, "band_gap_eV": 2.73, "gap_is_direct": false, "least_direct_gap_eV": 3.14, "density_g_per_cm3": 4.1, "volume_Å3_per_atom": 28.96, "magnetic_order": "none", "dimensions_of_bonding": 3, "is_polar": true, "nearest_neighbours_Å": {"Sr–S": 3.01, "Sr–Se": 3.11}, "neighbours": {"Sr1": "3 S at 3.01 Å and 3 Se at 3.11 Å [SrS₃Se₃ octahedron]", "Sr2": "3 S at 3.04 Å and 3 Se at 3.14 Å [SrS₃Se₃ trigonal prism]", "Se": "6 Sr (3 at 3.11 and 3 at 3.14 Å)", "S": "6 Sr (3 at 3.01 and 3 at 3.04 Å)"}, "shortest_distances_of_other_pairs_Å": {"Sr–Sr": 3.87}, "lowest_mixture_of_other_formulas": [{"formula": "SrS", "space_group": "Fm-3m", "share_of_atoms": 0.5, "formation_energy_eV_per_atom": -2.489, "structure_is_from": "the Materials Project"}, {"formula": "SrSe", "space_group": "Fm-3m", "share_of_atoms": 0.5, "formation_energy_eV_per_atom": -2.388, "structure_is_from": "the Materials Project"}], "energy_above_that_mixture_meV_per_atom": 101}, "notes_on_the_results": {"notes": ["Through its 3 Se and 3 S, each Sr shares a face with 1 Sr, edges with 9 Sr, and corners with 9 Sr (Sr–Se/S–Sr 134 to 179°).", "Another structure of this formula, one from the Materials Project in space group R-3m, lies 95 meV per atom below the crystal. That structure has a formation energy of −2.433 eV per atom and 28.8 Å³ per atom, and is listed with 4 atoms in its primitive cell. On its own mesh of k-points, that structure's gap is 2.6 eV in r²SCAN+rVV10.", "No moments survive from a start with parallel spins.", "The band gap is indirect, from the zone-boundary point k = (0, 0, 1.5) to the zone-boundary point k = (0, 0.5, 1). The least direct gap lies at the zone-boundary point k = (0, 0.5, 1). Here k is in the reciprocal axes of the conventional cell."], "on_the_method": {"known_error": "On compounds with a large volume per atom in our tests, it missed measured formation enthalpies by 0.06 eV per atom and volumes by 1.7% on average. Its competing phases and elements may have used any of our builds. Put on one zero, their energies agreed within 0.13 meV per atom in nine of ten, but about one magnetic run in fifty ended in another state."}}, "run_times": {"relaxation_and_ground_state": ["The learned potential PET-MAD, first guess at the structure, which DFT may not use (4 atoms): 8 s on 4 vCPUs (AMD EPYC).", "r²SCAN+rVV10 single point, 2 runs (4 atoms): 12 s (81 k-points, spin-polarised) and 14 s (392 k-points) on 4 vCPUs (Intel Xeon).", "r²SCAN+rVV10 relaxation (4 atoms, 81 k-points, 5 steps): 11 s on 4 vCPUs (Intel Xeon).", "r²SCAN+rVV10 single point with band energies, 2 runs (4 atoms, 81 k-points): 10 s (bands at 15 k-points) and 12 s (bands at 68 k-points) on 4 vCPUs (Intel Xeon).", "Together these used 4.5 vCPU-minutes."]}}